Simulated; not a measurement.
{"material": "amorphous Ge₁₅Sb₈Te₇₇", "family": "selector and phase-change alloys", "design": {"base": "Te", "second": "Sb", "second_percent": 8, "third": "Ge", "third_percent": 15, "fourth": null, "fourth_percent": 0}, "nominal_atomic_percent": {"Ge": 15.0, "Sb": 8.0, "Te": 77.0}, "method": "A learned potential (a NEP) cooled 6 melts of about 100 atoms (starting temperature 1200 K) at 0.7 K/ps, under 0.3 GPa, and another, PET-MAD, annealed them. r²SCAN+rVV10 then relaxed each glass's atoms and volume at 0 K. The melts were cooled under a load, which was chosen to bring six trial glasses near their measured densities. So fast a quench leaves more disorder than a real glass has, and the composition may really crystallise or unmix. VASP then calculated the cells in r²SCAN+rVV10 at one k-point, without spin. A cell counts as relaxed if no force is over 0.15 eV/Å. A learned potential proposes how the ions follow a strain or a field, and directions in which it slides are pinned. That can leave one cell's modulus a fifth too high. The moduli are Voigt's averages, an upper bound. Neighbours are counted within 0.4 Å of the sum of their covalent radii but not across four-membered rings, and their means are over the atoms. The mean bond length averages each kind of bond's median. The formation energy is from the elements' crystals and molecules, whose runs had their own cutoff and k-meshes, with no correction. The electrons' responses are plain r²SCAN's. The spectrum is of independent electrons on a finer mesh, with the empty bands raised by HSE06's shift. Tauc's line is fitted where α is 100,000 to 400,000 per cm. The index is at 1550 nm, from that spectrum alone. The index leaves out the defects' absorption, below the Tauc gap or under 0.25 eV in r²SCAN. A nearly gapless cell's index can be a fifth from the others'.", "check_against_measurements": {"summary": "Against measurements on chalcogenide films and glasses, this method's mean error, and its root-mean-square error in a change, were: density 3% low and 4% (32 cases, and 1 with no value); Young's modulus 14% low and 20% (32 cases); index 7% high and 11% (18 cases); dielectric constant κ 4% high and 24% (8 cases, and 2 with no value); Tauc gap 22% low and 29% (27 cases). Over amorphous materials of all sorts, they were 1% high and 2% for 50 bond lengths, and 1% high and 13% for 53 coordination numbers. Between like materials the Tauc gap did no better than predicting no change. There were too few cases to judge dielectric constant κ. No formation energy or thermal conductivity was compared.", "properties": {"density": {"bar": "met", "least_change_taken_as_resolved": "10%"}, "Young's modulus": {"bar": "missed, with an error in a change of 20%, against a bar of 13% and 44% for predicting no change", "least_change_taken_as_resolved": "22%"}, "refractive index": {"bar": "missed, with an error in a change of 11%, against a bar of 3.5% and 22% for predicting no change", "least_change_taken_as_resolved": "13%"}, "mean bond length": {"bar": "missed, with an error in a change of 2.7% among films, against a bar of 2% and 22% for predicting no change", "least_change_taken_as_resolved": "4%"}, "mean coordination number": {"bar": "missed, with an error in a change of 13% (15% among films), against a bar of 10% and 69% for predicting no change", "least_change_taken_as_resolved": "17%"}}, "failed": {"Tauc gap, between like materials": "an error in a change of 29%, against a bar of 9% and 24% for predicting no change"}}, "remarks": ["Tauc's line is fitted to the cells' mean r²SCAN spectrum of independent electrons, raised by that much, where α is 100,000 to 400,000 cm⁻¹."], "caution": "Some of these results are doubtful; see the notes after them.", "density_g_per_cm3": {"mean": 5.656, "standard_error": 0.025, "cells": 5}, "youngs_modulus_gpa": {"mean": 21.052, "standard_error": 0.805, "cells": 5}, "refractive_index": {"mean": 4.714, "standard_error": 0.118, "cells": 3}, "tauc_gap_ev": {"mean": 0.457, "standard_error": 0.041, "cells": 3}, "mean_coordination": {"mean": 2.528, "standard_error": 0.031, "cells": 5}, "mean_bond_length_angstrom": {"mean": 2.781, "standard_error": 0.01, "cells": 5}, "formation_energy_ev_per_atom": {"mean": 0.066, "standard_error": 0.002, "cells": 5}, "reuss_lower_bound_on_youngs_modulus_gpa": 18.826, "neighbours": {"Ge": {"Ge": {"number": 0.08, "median_distance_angstrom": 2.501}, "Te": {"number": 3.547, "median_distance_angstrom": 2.655}}, "Sb": {"Ge": {"number": 0.025, "median_distance_angstrom": 2.738}, "Te": {"number": 3.35, "median_distance_angstrom": 2.921}}, "Te": {"Ge": {"number": 0.691, "median_distance_angstrom": 2.655}, "Sb": {"number": 0.348, "median_distance_angstrom": 2.921}, "Te": {"number": 1.184, "median_distance_angstrom": 2.849}}}, "spectrum": {"note": "Near and below the gap it includes the defect states that so fast a quench leaves.", "photon_energy_ev": [0.5, 1.0, 1.5, 2.0, 2.5, 3.0, 3.5], "epsilon_2": [16.524, 10.355, 16.222, 19.416, 19.177, 16.649, 13.225]}, "notes_on_the_results": {"remarks": ["Cell 1 gave no response to a field. Its gap in r²SCAN is under 0.25 eV, which is too narrow for a finite field.", "Cell 3 gave no relaxation. The relaxation stalled.", "Cell 4 gave no response to a field. Its gap in r²SCAN is under 0.25 eV, which is too narrow for a finite field.", "Cell 2's response to a field is kept, but is doubtful. Its gap in r²SCAN is under 0.25 eV on the spectrum's finer mesh, and defect levels often inflate such a cell's ε∞, which here is 23.0.", "HSE06's highest filled and lowest empty levels at Γ, which may be a defect's, lie 0.38, 0.50, 0.22 eV apart in the cells. It puts the six levels on each side of the gap 0.25 eV further apart, on average, than r²SCAN does.", "The cells' own indices are 4.842, 4.823, 4.471, and those cells' mean density is 5.632 g/cm³.", "These cells' mean spectrum absorbs at the index's wavelength (α is about 80,000 cm⁻¹), so that figure is the real part."]}, "run_times": ["melt and quench on a learned NEP in LAMMPS, and an anneal on PET-MAD-S 1.6, 6 runs (100 atoms): 1,085 to 1,321 s each on 4 vCPUs (AMD EPYC).", "r²SCAN+rVV10 relaxation in VASP, 6 runs (100 atoms): 584 to 5,148 s each on 16 vCPUs (AMD EPYC, Intel Xeon).", "r²SCAN response to a field in VASP, with no result, 2 runs: 140 to 162 s each on 16 vCPUs (AMD EPYC).", "r²SCAN+rVV10 elastic constants in VASP, 5 runs (100 atoms): 693 to 1,786 s each on 16 vCPUs (AMD EPYC, Intel Xeon).", "HSE06 levels in VASP, 3 runs (100 atoms): 282 to 324 s each on 16 vCPUs (AMD EPYC).", "r²SCAN optical spectrum in VASP, 3 runs (100 atoms): 753 to 1,249 s each on 16 vCPUs (AMD EPYC, Intel Xeon).", "r²SCAN response to a field in VASP (100 atoms): 10,703 s on 16 vCPUs (AMD EPYC).", "r²SCAN+rVV10 force constants in VASP (100 atoms): 614 s on 16 vCPUs (Intel Xeon)."]}